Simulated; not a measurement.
{"formula": "TbFe3(BO3)4", "space_group": "R32", "property": "relaxed structure and formation energy", "method": {"name": "r²SCAN+U (U = 2.5 eV on Fe)", "program": "our DFT code", "known_error": "On oxides and halides with a U in our tests, it missed measured formation enthalpies by 0.03 eV per atom and volumes by 1% on average. Its competing phases and elements may have used any of our builds. Put on one zero, their energies agreed within 0.13 meV per atom in nine of ten, but about one magnetic run in fifty ended in another state."}, "notes": ["The hull is built from a list of measured and predicted phases of these elements, in the same method. Most of those were relaxed by a learned potential and then loosely by DFT, which in a few left the potential's cell as it was.", "The energies of the metals with a U, and of O₂, F₂ and Cl₂, each have a shift that is fitted to measured formation enthalpies.", "A label such as B1 counts that element's sites, in the structure's order.", "Tb is calculated as trivalent, with its 4f electrons held in the core, so their moment and levels are left out. Its PAW file is pslibrary's, regenerated with an added f projector that was set by agreement with VASP.", "Holding 4f in the core leaves false steps in formation energy from one lanthanide to the next. In our tests against measurement, and relative to La₂O₃, the sesquioxides in plain r²SCAN are bound too weakly by 0.4 eV for each Pr, 0.25 for Nd and 0.1 for Sm, and too strongly by up to 0.1 for Tb to Er and 0.2 for Tm. Gd's and Lu's, with 4f in the valence, are 0.15 and 0.2 too weak on that scale. The steps are smaller in alloys. The energy above the hull mostly cancels these steps. A frozen 4f shell overstates the lanthanides' contraction. In our r²SCAN tests against measured cells, insulators' volumes were typically 2% too large with Pr or Nd and 1 to 2% too small with Dy to Tm, against 0.5% too large with Y, La or Lu. Tb's filled 4f level can really lie above the anions' bands, and narrow the gap greatly. Tb₂O₃'s measured optical gap is 3.8 eV (quoted by Gillen et al., arXiv:1208.0503), while in our test HSE06 gave 5.1 with Tb's 4f shell frozen.", "Its gap is called direct or indirect in the zone of the magnetic cell, which is twice as large as the crystal's primitive cell and folds its bands.", "In our tests on oxides, the gap in r²SCAN with a U missed measured ones by 0.5 eV on average, and was about as often too wide as too narrow.", "r²SCAN+U can choose the wrong magnetic order, or give one to a crystal that really has none."], "caution": "Some of these results are doubtful; see the notes after them.", "values": {"formation_energy_eV_per_atom": -2.501, "energy_above_hull_meV_per_atom": 19, "band_gap_eV": 2.69, "gap_is_direct": true, "least_direct_gap_eV": 2.69, "density_g_per_cm3": 4.66, "volume_Å3_per_atom": 10.0, "magnetic_order_without_4f_moments": "antiferromagnetic", "kind_of_order_is_decided_in_this_method": true, "net_moment_without_4f_moments_μB_per_formula_unit": 0.0, "dimensions_of_bonding": 3, "is_polar": false, "nearest_neighbours_Å": {"B–O": 1.37, "Fe–O": 1.98, "Tb–O": 2.35}, "neighbours": {"Tb": "6 O at 2.35 Å [distorted TbO₆ trigonal prism; 6 more O at 3.16 Å]", "Fe": "6 O (2 at 1.98, 2 at 2.03 and 2 at 2.04 Å) [FeO₆ octahedron, angles 76 to 102°]", "B1 and B2": "3 O at 1.37 to 1.38 Å", "O1 and O2": "1 B at 1.37 to 1.38 Å and 2 Fe at 2.03 to 2.04 Å", "O3": "1 B at 1.37 Å, 1 Fe at 1.98 Å (B–O–Fe 131°) and 1 Tb at 2.35 Å"}, "shortest_distances_of_other_pairs_Å": {"Fe–Fe": 3.2, "Tb–Fe": 3.77}, "lowest_mixture_of_other_formulas": [{"formula": "TbB3O6", "space_group": "Pnma", "share_of_atoms": 0.5, "formation_energy_eV_per_atom": -3.092, "structure_is_from": "the Materials Project"}, {"formula": "Fe2O3", "space_group": "R-3c", "share_of_atoms": 0.25, "formation_energy_eV_per_atom": -1.703, "structure_is_from": "the Materials Project"}, {"formula": "FeBO3", "space_group": "R-3c", "share_of_atoms": 0.25, "formation_energy_eV_per_atom": -2.195, "structure_is_from": "the Materials Project"}], "energy_above_that_mixture_meV_per_atom": 19}, "structure": {"cell": {"a": 9.56, "c": 7.58}, "sites": [["Tb", "3a", 0, 0, 0], ["Fe", "9d", 0.4518, 0, 0], ["B", "3b", 0, 0, 0.5], ["B", "9e", 0.5504, 0, 0.5], ["O", "9e", 0.1438, 0, 0.5], ["O", "9e", 0.4069, 0, 0.5], ["O", "18f", 0.0231, 0.8133, 0.1812]], "relaxed_in": "r²SCAN+U (U = 2.5 eV on Fe)", "before_relaxation": {"source": "a calculated one from the Materials Project", "space_group": "R32", "cell": {"a": 9.638, "c": 7.667}, "sites": [["Tb", "3a", 0, 0, 0], ["Fe", "9d", 0.4499, 0, 0], ["B", "3b", 0, 0, 0.5], ["B", "9e", 0.5522, 0, 0.5], ["O", "9e", 0.1436, 0, 0.5], ["O", "9e", 0.4086, 0, 0.5], ["O", "18f", 0.0246, 0.8135, 0.1804]]}}, "notes_on_the_results": {"notes": ["A learned potential took the relaxation's first steps, and DFT finished it. Its relaxation looked for no distortion of lower symmetry, except any that an order of spins or orbitals brings. A separate calculation of its harmonic phonons, in the same method, gave an imaginary mode. That may mean that the crystal would distort at 0 K, but in a metal or a magnet it can also be only an error of that calculation. These values are for the structure as given.", "Through its 6 O, Tb shares corners with 6 Fe and 6 B. Through its 6 O, Fe shares edges with 2 Fe, and corners with 2 Tb and 6 B. Through its 3 O, B1 shares corners with 6 Fe. Through its 3 O, B2 shares corners with 2 Tb and 4 Fe.", "The formation energy is relative to hcp Tb (taken without spin, though weak 5d moments would lower that metal by about 20 meV per atom in r²SCAN with 4f frozen), Fe's fitted energy, α-rhombohedral B and O₂'s fitted energy.", "Another structure of this formula, one from the Materials Project in space group P3_121, lies 1 meV per atom below the crystal, which counts as a tie, and has nearly the same volume.", "The relaxed crystal is itself among the listed phases, one from the Materials Project, and the Materials Project or the COD lists a sample in its space group.", "Occupations of the d shells' natural orbitals, out of 1 for each spin, with U = 2.5 eV on Fe: Fe, majority 1.00 × 3, 0.99 × 2 and minority 0.24 × 2, 0.08 × 2, 0.06."]}, "run_times": {"relaxation_and_ground_state": ["The learned potential PET-OMat, first guess at the structure, which DFT may not use (20 atoms): 8 s on 4 vCPUs (AMD EPYC).", "Our DFT code, r²SCAN+U single point, 7 runs: from 15 s (20 atoms, 54 k-points, light settings) to 32 s (40 atoms, 3×3×3 k-mesh, spin-polarised, light settings) on 4 vCPUs (AMD EPYC), summing to 2.5 min.", "Our DFT code, r²SCAN+U single point, 7 runs (spin-polarised): from 15 s to 30 s (both of those: 40 atoms, 32 k-points, light settings) on 16 vCPUs (AMD EPYC), summing to 2.3 min.", "Our DFT code, r²SCAN+U relaxation, 2 runs (spin-polarised): 17 s (20 atoms, 54 k-points, 6 steps) and 21 s (40 atoms, 3×3×3 k-mesh, 5 steps) on 16 vCPUs (AMD EPYC).", "Our DFT code, r²SCAN+U single point with band energies, 2 runs (40 atoms, 108 k-points, spin-polarised): 49 s (bands at 28 k-points) and 99 s (bands at 43 k-points) on 16 vCPUs (AMD EPYC).", "Together these used 98 vCPU-minutes."]}}